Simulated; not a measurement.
{"formula": "Li2B12H12", "space_group": "P2_1/c", "property": "refractive index and optical absorption", "method": {"name": "r²SCAN by independent particles, moved to HSE06's gap, without excitons, local fields, phonons or spin–orbit coupling", "program": "dft", "known_error": "In our tests on 54 crystals with direct gaps over 1.2 eV, it missed the refractive index measured below the gap by 3% on average, while Abbe numbers were about a quarter too high, and absorption near the edge was often only half the measured."}, "notes": ["The onsets share the error of HSE06's gap. In our tests on 19 crystals other than halides to which it gave over 6 eV, HSE06 missed the measured gap, mostly an edge of absorption, by 0.65 eV on average, and was usually too narrow.", "The remaining notes are on the crystal's structure and ground state.", "The gap in r²SCAN is typically 20 to 30% too narrow, by our tests."], "caution": "The crystal's structure or ground state is in some doubt; see the notes after the results.", "values": {"refractive_index_at_long_wavelengths": 1.79, "electronic_permittivity": 3.2, "refractive_index_at_589_nm": 1.82, "refractive_index_at_589_nm_by_polarisation": {"at 25° from c": 1.8, "along b": 1.82, "at 16° from a": 1.82}, "birefringence_at_long_wavelengths": 0.018, "birefringence_at_589_nm": 0.019, "abbe_number": 43, "onset_of_direct_absorption_at_1_per_μm_eV": 7.5, "onset_above_band_gap_eV": 0.62, "onset_of_direct_absorption_at_10_per_μm_eV": 7.8, "direct_absorption_at_589_nm_per_μm": 0, "efficiency_of_an_ideal_solar_cell_0.5_μm_thick_by_direct_absorption_percent": 0.0}, "structure": {"cell": {"a": 6.724, "b": 9.36, "c": 9.802, "beta": 131.44}, "sites": [["Li", "4e", 0.1258, 0.1722, 0.2195], ["B", "4e", 0.2581, 0.5962, 0.316], ["B", "4e", 0.1857, 0.0433, 0.9003], ["B", "4e", 0.3188, 0.0836, 0.7973], ["B", "4e", 0.3381, 0.6162, 0.5276], ["B", "4e", 0.5526, 0.5514, 0.3603], ["B", "4e", 0.4371, 0.1752, -0.0023], ["H", "4e", 0.0839, 0.6637, 0.1855], ["H", "4e", -0.0392, 0.0712, 0.8266], ["H", "4e", 0.1891, 0.1409, 0.6517], ["H", "4e", 0.2223, 0.6995, 0.546], ["H", "4e", 0.5785, 0.5855, 0.2552], ["H", "4e", 0.3971, 0.1999, 0.4981]], "relaxed_in": "r²SCAN", "starting_structure": "a calculated one from the Materials Project"}, "ground_state": {"method": "r²SCAN", "program": "dft", "energy_above_hull_meV_per_atom": 0, "magnetic_order": "none"}, "notes_on_the_results": {"notes": ["Every transition is moved up by 0.78 eV, which makes the least direct gap 6.89 eV, as in HSE06. That is also its band gap, to within 0.02 eV.", "The transition across r²SCAN's least direct gap, at Γ, is forbidden or nearly so: its Kane energy 2|p|²/m is under 0.01 eV. The first transition at that point whose mean Kane energy is 1 eV or more lies 0.89 eV higher.", "Direct absorption that is under 1 per μm, but can still matter in a thick piece, begins at the least direct gap of 6.89 eV.", "Some polarisation reaches 1 per μm at 7.42 eV, and at 7.64 eV all of them do, a spread of 0.22 eV. The first polarisation lies nearly perpendicular to the bc plane and the last at 4° from c, 90° apart.", "Up to 14 eV, the mean ε₂, smoothed by 0.1 eV, has peaks of 11 at 8.3 eV and 6.5 at 10.4 eV.", "The remaining notes are on the crystal's structure and ground state.", "The crystal's relaxation moved far from the starting structure."]}, "run_times": {"this_property": ["HSE06 single point with band energies (52 atoms, 12 k-points, bands at 6 k-points): 16 s on 16 vCPUs (AMD EPYC).", "r²SCAN single point with independent-particle optics (52 atoms, 36 k-points, 18-point k-mesh for the optics, 179 bands, k·p interpolation between the k-points): 38 s on 16 vCPUs (AMD EPYC).", "r²SCAN single point with independent-particle optics (52 atoms, 36 k-points, 1 k-point for the optics, 87 empty bands): 11 s on 16 vCPUs (AMD EPYC).", "Together these used 17 vCPU-minutes."]}}